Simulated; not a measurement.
{"formula": "C10H10CdI2N10", "space_group": "P-1", "property": "electric field gradients and quadrupole couplings", "method": {"name": "r²SCAN+rVV10", "program": "dft", "known_error": "In our tests on 74 crystals, 83 quadrupole couplings of various elements lay typically 10% from the measured ones, and within 25% four times in five, though small ones can be far off."}, "notes": ["The gradients are for atoms at rest. Vzz is the tensor's principal value of largest size. A coupling is the size of eQVzz/h, for the isotope's tabulated quadrupole moment Q (Stone, IAEA, INDC(NDS)-0833, 2021). A site's number counts its element's sites in the structure's order.", "Spin–orbit coupling is left out, which can move the gradients at and beside I. In our tests it moved some heavy elements' by next to nothing, and Bi's in Bi₂Se₃ by over half.", "Our tests had no ²H, and no ¹⁴N in a molecule. Where water or a CH₃, NH₃ or NH₄ group turns, a measured coupling is an average, and can be far smaller.", "The remaining notes are on the crystal's structure and ground state.", "In a crystal of molecules, the gap in r²SCAN+rVV10 was typically 35 to 45% narrower than by G₀W₀ in our tests."], "caution": "Some of these results are doubtful; see the notes after them.", "values": {"sites": {"Cd": {"Vzz_1e21_V_per_m2": 2.42, "asymmetry": 0.58}, "C1": {"Vzz_1e21_V_per_m2": -2.56, "asymmetry": 0.8}, "C2": {"Vzz_1e21_V_per_m2": 3.61, "asymmetry": 0.72}, "C3": {"Vzz_1e21_V_per_m2": -1.01, "asymmetry": 0.71}, "C4": {"Vzz_1e21_V_per_m2": -1.92, "asymmetry": 0.11}, "C5": {"Vzz_1e21_V_per_m2": -2.88, "asymmetry": 0.42}, "C6": {"Vzz_1e21_V_per_m2": -1.89, "asymmetry": 0.11}, "C7": {"Vzz_1e21_V_per_m2": -2.88, "asymmetry": 0.39}, "C8": {"Vzz_1e21_V_per_m2": -2.63, "asymmetry": 0.77}, "C9": {"Vzz_1e21_V_per_m2": -1.16, "asymmetry": 0.81}, "C10": {"Vzz_1e21_V_per_m2": 3.6, "asymmetry": 0.71}, "N1": {"Vzz_1e21_V_per_m2": -6.87, "asymmetry": 0.43, "isotope": "14N", "quadrupole_coupling_size_MHz": 3.39, "highest_NQR_line_MHz": 2.91}, "N2": {"Vzz_1e21_V_per_m2": 9.18, "asymmetry": 0.79, "isotope": "14N", "quadrupole_coupling_size_MHz": 4.54, "highest_NQR_line_MHz": 4.3}, "N3": {"Vzz_1e21_V_per_m2": 4.53, "asymmetry": 0.74, "isotope": "14N", "quadrupole_coupling_size_MHz": 2.24, "highest_NQR_line_MHz": 2.09}, "N4": {"Vzz_1e21_V_per_m2": -7.19, "asymmetry": 0.43, "isotope": "14N", "quadrupole_coupling_size_MHz": 3.55, "highest_NQR_line_MHz": 3.04}, "N5": {"Vzz_1e21_V_per_m2": 4.49, "asymmetry": 0.75, "isotope": "14N", "quadrupole_coupling_size_MHz": 2.22, "highest_NQR_line_MHz": 2.08}, "N6": {"Vzz_1e21_V_per_m2": -6.06, "asymmetry": 0.57, "isotope": "14N", "quadrupole_coupling_size_MHz": 3.0, "highest_NQR_line_MHz": 2.67}, "N7": {"Vzz_1e21_V_per_m2": -6.06, "asymmetry": 0.56, "isotope": "14N", "quadrupole_coupling_size_MHz": 3.0, "highest_NQR_line_MHz": 2.67}, "N8": {"Vzz_1e21_V_per_m2": -6.95, "asymmetry": 0.45, "isotope": "14N", "quadrupole_coupling_size_MHz": 3.44, "highest_NQR_line_MHz": 2.97}, "N9": {"Vzz_1e21_V_per_m2": 9.15, "asymmetry": 0.8, "isotope": "14N", "quadrupole_coupling_size_MHz": 4.52, "highest_NQR_line_MHz": 4.29}, "N10": {"Vzz_1e21_V_per_m2": -6.87, "asymmetry": 0.42, "isotope": "14N", "quadrupole_coupling_size_MHz": 3.4, "highest_NQR_line_MHz": 2.9}, "H1": {"Vzz_1e21_V_per_m2": 2.86, "asymmetry": 0.08, "isotope": "2H", "quadrupole_coupling_size_MHz": 0.198, "highest_NQR_line_MHz": 0.152}, "H2": {"Vzz_1e21_V_per_m2": 2.74, "asymmetry": 0.05, "isotope": "2H", "quadrupole_coupling_size_MHz": 0.19, "highest_NQR_line_MHz": 0.144}, "H3": {"Vzz_1e21_V_per_m2": 2.87, "asymmetry": 0.19, "isotope": "2H", "quadrupole_coupling_size_MHz": 0.198, "highest_NQR_line_MHz": 0.158}, "H4": {"Vzz_1e21_V_per_m2": 2.9, "asymmetry": 0.1, "isotope": "2H", "quadrupole_coupling_size_MHz": 0.201, "highest_NQR_line_MHz": 0.156}, "H5": {"Vzz_1e21_V_per_m2": 3.45, "asymmetry": 0.17, "isotope": "2H", "quadrupole_coupling_size_MHz": 0.238, "highest_NQR_line_MHz": 0.189}, "H6": {"Vzz_1e21_V_per_m2": 3.47, "asymmetry": 0.17, "isotope": "2H", "quadrupole_coupling_size_MHz": 0.24, "highest_NQR_line_MHz": 0.19}, "H7": {"Vzz_1e21_V_per_m2": 2.78, "asymmetry": 0.08, "isotope": "2H", "quadrupole_coupling_size_MHz": 0.192, "highest_NQR_line_MHz": 0.148}, "H8": {"Vzz_1e21_V_per_m2": 2.84, "asymmetry": 0.18, "isotope": "2H", "quadrupole_coupling_size_MHz": 0.197, "highest_NQR_line_MHz": 0.156}, "H9": {"Vzz_1e21_V_per_m2": 2.75, "asymmetry": 0.07, "isotope": "2H", "quadrupole_coupling_size_MHz": 0.19, "highest_NQR_line_MHz": 0.146}, "H10": {"Vzz_1e21_V_per_m2": 2.9, "asymmetry": 0.1, "isotope": "2H", "quadrupole_coupling_size_MHz": 0.2, "highest_NQR_line_MHz": 0.155}, "I1": {"Vzz_1e21_V_per_m2": 35.1, "asymmetry": 0.12, "Vzz_axis": "towards a neighbouring Cd", "isotope": "127I", "quadrupole_coupling_size_MHz": 583, "highest_NQR_line_MHz": 175}, "I2": {"Vzz_1e21_V_per_m2": 35.9, "asymmetry": 0.1, "Vzz_axis": "towards a neighbouring Cd", "isotope": "127I", "quadrupole_coupling_size_MHz": 597, "highest_NQR_line_MHz": 179}}}, "structure": {"cell": {"a": 8.685, "b": 9.75, "c": 10.869, "alpha": 82.51, "beta": 80.67, "gamma": 72.86}, "sites": [["Cd", "2i", 0.1932, 0.3751, 0.2528], ["C", "2i", 0.0712, 0.2141, 0.5115], ["C", "2i", 0.1014, 0.9205, 0.1394], ["C", "2i", 0.1855, 0.8549, 0.0332], ["C", "2i", 0.2031, 0.1099, 0.0902], ["C", "2i", 0.2844, 0.9234, 0.9483], ["C", "2i", 0.2817, 0.0679, 0.4229], ["C", "2i", 0.2614, 0.8551, 0.5571], ["C", "2i", 0.348, 0.2418, 0.9905], ["C", "2i", 0.4003, 0.783, 0.4814], ["C", "2i", 0.4695, 0.8595, 0.3826], ["N", "2i", 0.1061, 0.0481, 0.1703], ["N", "2i", 0.0737, 0.0923, 0.5807], ["N", "2i", 0.1928, 0.2067, 0.4153], ["N", "2i", 0.1781, 0.7996, 0.6537], ["N", "2i", 0.2416, 0.2329, 0.095], ["N", "2i", 0.2084, -0.0007, 0.5239], ["N", "2i", 0.2884, 0.052, 0.9821], ["N", "2i", 0.3716, 0.8775, 0.8425], ["N", "2i", 0.3819, 0.1353, 0.9185], ["N", "2i", 0.4141, 0.0016, 0.3509], ["H", "2i", 0.0225, 0.6874, 0.4692], ["H", "2i", 0.0245, 0.8674, 0.205], ["H", "2i", 0.0761, 0.8618, 0.7031], ["H", "2i", 0.1763, 0.751, 0.0158], ["H", "2i", 0.2103, 0.6916, 0.676], ["H", "2i", 0.3791, 0.7775, 0.8211], ["H", "2i", 0.4029, 0.3296, 0.967], ["H", "2i", 0.4474, 0.9309, 0.7875], ["H", "2i", 0.4236, 0.1969, 0.6766], ["H", "2i", 0.452, 0.6684, 0.5004], ["I", "2i", 0.1144, 0.4421, 0.7388], ["I", "2i", 0.4423, 0.4981, 0.2326]], "relaxed_in": "r²SCAN+rVV10", "starting_structure": "a measured one from the Crystallography Open Database"}, "ground_state": {"method": "r²SCAN+rVV10", "program": "dft", "energy_above_hull_meV_per_atom": 173, "magnetic_order": "none"}, "notes_on_the_results": {"notes": ["By Löwdin's projections, I1's p orbital along the axis of Vzz holds 1.75 electrons, and the two across it 1.95 each on average; I2's p orbital along the axis of Vzz holds 1.74 electrons, and the two across it 1.94 each on average. These counts move charge from anions to cations, so they compare only between sites with like neighbours, and to about 0.03 electron. In our tests such counts followed large changes of a gradient, but not always those of about 10%.", "Where the asymmetry is near 1, Vzz's sign and axis say little.", "The remaining notes are on the crystal's structure and ground state.", "Its cell's c ends 6% shorter than in the measured structure from which it began. The calculation leaves out thermal and zero-point expansion."]}, "run_times": {"this_property": ["r²SCAN+rVV10 single point with electric field gradients (66 atoms, 60 k-points): 45 s on 16 vCPUs (Intel Xeon).", "r²SCAN+rVV10 single point (66 atoms, 60 k-points): 1.7 min on 16 vCPUs (Intel Xeon).", "Together these used 39 vCPU-minutes."]}}